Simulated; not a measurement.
{"formula": "C14H12Cl2CuN4S2", "space_group": "P2_1", "property": "orbital make-up of the electronic states", "method": {"name": "r²SCAN+rVV10, with Löwdin's projections of the states", "program": "our DFT code", "known_error": "In our tests on 61 crystals, our DFT code and VASP agreed within 0.05 eV on a centre and 1 point on a share nine times in ten, but another choice of orbitals often changes a share by 10 to 60% of itself, and typically moves a centre by 0.1 eV, or by 0.3 for an early metal's d and 0.7 for a metal's p."}, "notes": ["Our DFT code projects the states on free atoms' orbitals, made orthogonal by Löwdin's method, and our own script averages over energy, so counts and shares are approximate.", "A shell's centre is the mean energy of the middle 80% of its filled states, over all its element's atoms, and its marks are the means around their 10% and 90% points. Its count includes its share of the bonds, so a formally empty shell has one too.", "Energies are from the valence-band top, and states are counted down to −12 eV. A shell may have gaps between its marks, so its centre is a mean and needn't be a level. Weight in a distant band can pull a mark far out, and the centre too.", "The shares of the highest filled and the lowest empty state are means over any states that are degenerate with them. Those within 0.3 eV can differ, since a flatter band nearby can outweigh that state.", "The rest of the states lies in shells that aren't named, such as most elements' outer s, or in no orbital, as between the atoms. Most metals' empty p shells aren't projected on, so their neighbours' counts and shares take in part of that weight.", "The remaining notes are on the crystal's structure and ground state.", "r²SCAN binds monovalent Cu in halides too weakly against divalent Cu and the metal, by 0.3 to 0.5 eV for each Cu atom in our tests against measurement. So it makes the real CuCl, CuBr and CuI unstable, and halides with less Cu too stable.", "Without a U, the gap in r²SCAN+rVV10 of a compound with moments on an open d shell can be several times too narrow.", "r²SCAN+rVV10 can choose the wrong magnetic order, or give one to a crystal that really has none."], "caution": "Some of these results are doubtful; see the notes after them.", "structure": {"cell": {"a": 6.278, "b": 12.906, "c": 9.918, "beta": 108.52}, "sites": [["Cu", "2a", 0.2419, 0.0002, 0.1136], ["C", "2a", 0.0014, 0.5988, 0.4246], ["C", "2a", 0.0228, 0.5439, 0.5485], ["C", "2a", 0.0954, 0.4347, 0.7609], ["C", "2a", 0.1378, 0.0508, 0.3804], ["C", "2a", 0.1396, 0.8176, 0.6782], ["C", "2a", 0.1607, 0.8769, 0.7985], ["C", "2a", 0.1861, 0.1615, 0.6293], ["C", "2a", 0.3011, 0.822, 0.6087], ["C", "2a", 0.3245, 0.1146, 0.4352], ["C", "2a", 0.3467, 0.1693, 0.5594], ["C", "2a", 0.3458, 0.9421, 0.8493], ["C", "2a", 0.4271, 0.5643, 0.0186], ["C", "2a", 0.4877, 0.886, 0.6587], ["C", "2a", 0.4929, 0.4458, 0.2217], ["N", "2a", 0.0895, 0.99, 0.259], ["N", "2a", 0.1788, 0.3683, 0.8672], ["N", "2a", 0.3448, 0.6335, 0.9158], ["N", "2a", 0.3899, 0.0081, 0.9655], ["H", "2a", -0.0047, 0.7672, 0.6379], ["H", "2a", 0.0356, 0.8721, 0.8524], ["H", "2a", 0.1265, 0.5924, 0.3707], ["H", "2a", 0.0755, 0.336, 0.9159], ["H", "2a", 0.2079, 0.2037, 0.7271], ["H", "2a", 0.2064, 0.6744, 0.9149], ["H", "2a", 0.2787, 0.7761, 0.5137], ["H", "2a", 0.331, 0.3354, 0.88], ["H", "2a", 0.4478, 0.1223, 0.3803], ["H", "2a", 0.3863, 0.3892, 0.3949], ["H", "2a", 0.4535, 0.666, 0.871], ["H", "2a", 0.4909, 0.219, 0.6044], ["S", "2a", 0.2327, 0.4566, 0.6349], ["S", "2a", 0.288, 0.5374, 0.1421], ["Cl", "2a", 0.1643, 0.1751, 0.0886], ["Cl", "2a", 0.3284, 0.827, 0.1475]], "relaxed_in": "r²SCAN+rVV10", "starting_structure": "a measured one from the Crystallography Open Database"}, "values": {"filled_shells": {"Cu 3d": {"electrons_per_atom": 9.3, "centre_eV": -2.7, "lower_mark_eV": -4.4, "upper_mark_eV": -1.4}, "C 2p": {"electrons_per_atom": 2.7, "centre_eV": -5.09, "lower_mark_eV": -9.7, "upper_mark_eV": -1.1}, "N 2p": {"electrons_per_atom": 3.9, "centre_eV": -5.68, "lower_mark_eV": -10.1, "upper_mark_eV": -1.0}, "H 1s": {"electrons_per_atom": 0.6, "centre_eV": -6.55, "lower_mark_eV": -10.3, "upper_mark_eV": -3.5}, "S 3p": {"electrons_per_atom": 3.8, "centre_eV": -3.77, "lower_mark_eV": -7.9, "upper_mark_eV": -0.8}, "Cl 3p": {"electrons_per_atom": 5.6, "centre_eV": -2.15, "lower_mark_eV": -4.0, "upper_mark_eV": -1.1}}, "shares_within_0.3_eV_of_the_valence_band_top_percent": {"C 2p": 55, "N 2p": 33, "S 3p": 7, "Cl 3p": 2, "Cu 3d": 1, "the rest": 1}, "shares_within_0.3_eV_of_the_conduction_band_bottom_percent": {"Cu 3d": 51, "Cl 3p": 26, "N 2p": 11, "S 3p": 2, "C 2p": 2, "the rest": 8}, "shares_of_the_highest_filled_state_percent": {"C 2p": 56, "N 2p": 36, "S 3p": 4, "Cu 3d": 2, "Cl 3p": 1, "the rest": 1}, "shares_of_the_lowest_empty_state_percent": {"Cu 3d": 51, "Cl 3p": 26, "N 2p": 11, "S 3p": 3, "C 2p": 2, "the rest": 8}}, "ground_state": {"method": "r²SCAN+rVV10", "program": "our DFT code", "energy_above_hull_meV_per_atom": 211, "magnetic_order": "antiferromagnetic", "kind_of_order_is_decided_in_this_method": false}, "notes_on_the_results": {"notes": ["What a shell has below the lowest energy that is counted, as in the 2s bands of N, O and F, is left out, so its count can be short. That limit may run through a band here, so the marks and centres of N 2p and H 1s may depend on it.", "The remaining notes are on the crystal's structure and ground state.", "Its volume ends 5% smaller than in the measured structure from which it began. The calculation leaves out thermal and zero-point expansion.", "The magnetic order is undecided, since the lowest states are too close to rank with confidence."]}, "run_times": {"this_property": ["Our DFT code, r²SCAN+rVV10 single point with density of states (70 atoms, 45 k-points, 300-point k-mesh for the density of states, spin-polarised): 28 min on 16 vCPUs (Intel Xeon)."]}}